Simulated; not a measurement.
{"material": "H-MoSTe (Te–Mo–S from the bottom) on WSe₂, parallel", "series": ["One layer on WSe₂, parallel, on a common lattice: the upper layer changes", "H-MoSTe (Te–Mo–S from the bottom) on one layer, parallel, on a common lattice: the lower layer changes"], "method": "Plane-wave PAW DFT in VASP, with static nuclei and a dipole correction, for a free-standing stack. It's relaxed in r²SCAN+rVV10 at 380 eV and 12×12 k-points, and again in each of rev-vdW-DF2, optB86b-vdW and LDA, on that method's own lattice. The layers are strained to one lattice, at which their tensions cancel, so there is no moiré. HSE06-D3(BJ) gives single points on the r²SCAN+rVV10 structures, at 350 eV and 9×9 k-points. The RPA is a single point on PBEsol's orbitals at the r²SCAN+rVV10 structures, at 350 eV and 6×6 k-points in a cell 22 Å high, extrapolated from a response of up to 150 eV, without its long-wave term. Levels are generalised Kohn–Sham ones, on the mesh and the lines of symmetry, or for HSE06 on its mesh and at the main method's edges and valleys. Spin–orbit coupling is left out unless it's named, and starts with spin were tried in r²SCAN+rVV10. Each layer's type of structure is assumed, and it may never have been made in that form. The whole upper layer is shifted along the cell's long diagonal, and at each shift only its mean place in the plane is held. Each stacking keeps its symmetry, which in the hollows is threefold. Barriers and stresses are read from a Fourier series through those energies and slopes. Real bilayers switch by moving their walls, so the barrier gives no coercive field. The FFT grids are set by hand, so that compared runs share them, and VASP warns wherever one is under its accurate size.", "definitions": "In the eclipsed stacking the facing anions lie over each other, and the hollow ones are a third and two thirds of the cell's long diagonal from it. A stacking's letters are its planes' sites from the bottom, with capitals for the anions and a space between layers. Two layers are parallel if the sites run the same way from the first plane of each to its second. The binding energy is against the layers alone on the same lattice, per area of one interface, and a spacing is between the facing planes of atoms. The potential's step is the electrostatic potential in the vacuum above less that below, and so is positive where the dipole points up. An electron's vacuum level is that much higher below than above. The polarisation is the dipole per area, which is ε₀ times the step. The moved electrons are those that cross the middle of a gap as the layers are put together.", "known_errors": ["Against measurements, r²SCAN+rVV10's mean absolute error, as a share of their mean, is 16% for the steps of BN's and four dichalcogenides' parallel stacks of 2 to 6 layers (chiefly Wang et al., arXiv:2108.07659, and Cao et al., arXiv:2407.20303; 14 values, mostly too low; 18% in changes between like cases, with 13 of 16 the right way; mark met); 2.8% for a BN bilayer's steps up to 1.7 GPa (arXiv:2609.30491; 5 values, mostly too high; 13% in changes between like cases, with 10 of 10 the right way; mark met); 6% for the splittings at K between the layers of WSe₂ (2 values; 36% in changes between like cases, with 1 of 1 the right way; mark met); 7% for bilayers' shear modes (10 values, mostly too low; 29% in changes between like cases, with 4 of 4 the right way; mark met); 6% for their breathing modes (7 values, mostly too low; 48% in changes between like cases, with 5 of 5 the right way; mark met); 51% for a shear wall's width in WS₂ (Weston et al., arXiv:1911.12664, who don't define it; 1 value, too high; mark missed); 0.3% for hexagonal layers' lattice constants, against their bulk crystals' (11 values, mostly too high; 2.2% in changes between like cases, with 53 of 53 the right way; mark met); 1.6% for the distances between layers' middles, against their bulk crystals' (13 values, mostly too high; 3.4% in changes between like cases, with 67 of 67 the right way; mark met). The marks are our own, and were set beforehand.", "Barriers and binding energies weren't checked against measurements. In an early sample of these bilayers, the bridge's energy differs from the RPA's by 6% (40 cases, and 30% at worst) in r²SCAN+rVV10, and by 77% (40 cases, mostly above, and 124% at worst) in HSE06-D3(BJ). Neither the RPA nor HSE06-D3(BJ) has its own spacings, on which that energy depends steeply.", "The LDA has no long-range dispersion. Its binding energies in an early sample of bilayers differ from r²SCAN+rVV10's by 34% (144 cases, mostly below, and 50% at worst).", "In an early sample, Quantum ESPRESSO differs from VASP by 7% (47 cases, mostly below, and at worst −9.9 against +1.9 mV) in the step, and 11% (56 cases, mostly below, and 18% at worst) in the bridge's energy. Each such percentage is the sum of the differences' sizes over the sum of the values'. A later case can differ by more than the sample's worst.", "A Janus layer's own step differs between the codes through Quantum ESPRESSO's potentials, which were made for PBE. In one MoSSe layer its step is 11% under VASP's with PseudoDojo's and 5% over with SG15's, while harder potentials move VASP's by under 2%.", "Band edges and gaps weren't checked against measurements. These methods' gaps, HSE06's included, are usually under a free layer's quasiparticle gap."], "layers_from_the_bottom": [{"layer": "WSe₂", "structure": "trigonal prismatic (H)", "r²SCAN+rVV10": {"own_lattice_constant_A": 3.303, "strain_percent": 0.66, "size_of_its_own_step_V": 0.0}}, {"layer": "H-MoSTe (Te–Mo–S from the bottom)", "structure": "trigonal prismatic (H)", "r²SCAN+rVV10": {"own_lattice_constant_A": 3.35, "strain_percent": -0.74, "size_of_its_own_step_V": 1.536}}], "symmetry": "The two hollow stackings aren't related by symmetry, so they can differ in energy, and their dipoles needn't be opposite.", "lattice_constant_A": {"r²SCAN+rVV10": 3.325, "rev-vdW-DF2": 3.319, "optB86b-vdW": 3.317, "LDA": 3.271}, "binding_energy_in_the_lower_hollow_meV_per_A2": {"r²SCAN+rVV10": 21.56, "LDA": 12.93}, "stackings": {"first hollow": {"sites": "AbA BcB", "spacing_A": {"r²SCAN+rVV10": 3.521, "rev-vdW-DF2": 3.411, "optB86b-vdW": 3.42, "LDA": 3.322}, "potential's_step_mV": {"r²SCAN+rVV10": -1486.2, "rev-vdW-DF2": -1405.7, "optB86b-vdW": -1412.0, "LDA": -1368.9, "HSE06-D3(BJ)": -1567.6}, "upward_force_left_on_the_upper_layer_eV_per_A_per_cell": {"HSE06-D3(BJ)": -0.175}, "electrons_moved_up_1e12_per_cm2": {"r²SCAN+rVV10": [-1.96]}, "shear_mode_of_rigid_layers_per_cm": {"r²SCAN+rVV10": 13.3, "optB86b-vdW": 14.3, "LDA": 15.6}, "breathing_mode_of_rigid_layers_per_cm": {"r²SCAN+rVV10": 25.7, "rev-vdW-DF2": 26.7, "optB86b-vdW": 26.4, "LDA": 26.4}, "gap_eV": {"r²SCAN+rVV10": 0.875, "rev-vdW-DF2": 0.927, "rev-vdW-DF2 with spin–orbit coupling": 0.826, "optB86b-vdW": 0.938, "LDA": 0.949, "HSE06": 1.226}, "valence_and_conduction_edges_against_the_vacuum_above_eV": {"r²SCAN+rVV10": [-6.131, -5.256], "rev-vdW-DF2": [-6.168, -5.24], "rev-vdW-DF2 with spin–orbit coupling": [-6.152, -5.327], "optB86b-vdW": [-6.125, -5.187], "LDA": [-6.182, -5.233], "HSE06": [-6.377, -5.15]}, "their_places": {"r²SCAN+rVV10": ["Γ, with 2% and 98% on the layers from the bottom", "K, with 100% and 0% on the layers from the bottom"], "rev-vdW-DF2 with spin–orbit coupling": ["0.06 of the way from Γ to K, with 2% and 98% on the layers from the bottom", "0.56 of the way from Γ to K, with 71% and 29% on the layers from the bottom"], "HSE06": ["Γ, with 2% and 98% on the layers from the bottom", "K, with 100% and 0% on the layers from the bottom"]}}, "second hollow": {"sites": "AbA CaC", "energy_over_the_first_hollow_meV_per_cell": {"r²SCAN+rVV10": -5.38, "LDA": -7.95, "HSE06-D3(BJ)": -11.68, "RPA@PBEsol": -5.93}, "spacing_A": {"r²SCAN+rVV10": 3.48, "rev-vdW-DF2": 3.362, "optB86b-vdW": 3.378, "LDA": 3.26}, "potential's_step_mV": {"r²SCAN+rVV10": -1419.0, "rev-vdW-DF2": -1329.5, "optB86b-vdW": -1340.3, "LDA": -1277.1, "HSE06-D3(BJ)": -1502.6}, "upward_force_left_on_the_upper_layer_eV_per_A_per_cell": {"HSE06-D3(BJ)": -0.18}, "electrons_moved_up_1e12_per_cm2": {"r²SCAN+rVV10": [-3.92]}, "shear_mode_of_rigid_layers_per_cm": {"r²SCAN+rVV10": 14.8, "optB86b-vdW": 16.0, "LDA": 18.1}, "breathing_mode_of_rigid_layers_per_cm": {"r²SCAN+rVV10": 25.8, "rev-vdW-DF2": 26.9, "optB86b-vdW": 26.4, "LDA": 26.9}, "gap_eV": {"r²SCAN+rVV10": 0.931, "rev-vdW-DF2": 0.986, "rev-vdW-DF2 with spin–orbit coupling": 0.912, "optB86b-vdW": 0.994, "LDA": 1.011, "HSE06": 1.277}, "valence_and_conduction_edges_against_the_vacuum_above_eV": {"r²SCAN+rVV10": [-6.124, -5.193], "rev-vdW-DF2": [-6.157, -5.171], "rev-vdW-DF2 with spin–orbit coupling": [-6.143, -5.231], "optB86b-vdW": [-6.116, -5.122], "LDA": [-6.167, -5.156], "HSE06": [-6.368, -5.091]}, "their_places": {"r²SCAN+rVV10": ["Γ, with 2% and 98% on the layers from the bottom", "K, with 100% and 0% on the layers from the bottom"], "rev-vdW-DF2 with spin–orbit coupling": ["0.06 of the way from Γ to K, with 2% and 98% on the layers from the bottom", "0.59 of the way from Γ to K, with 56% and 44% on the layers from the bottom"], "HSE06": ["Γ, with 2% and 98% on the layers from the bottom", "K, with 100% and 0% on the layers from the bottom"]}}, "bridge": {"sites": "midway between the hollows", "energy_over_the_first_hollow_meV_per_cell": {"r²SCAN+rVV10": 10.59, "LDA": 13.45, "HSE06-D3(BJ)": 22.43, "RPA@PBEsol": 9.85}, "spacing_A": {"r²SCAN+rVV10": 3.599, "LDA": 3.431}, "potential's_step_mV": {"r²SCAN+rVV10": -1456.0, "LDA": -1328.1, "HSE06-D3(BJ)": -1539.0}, "upward_force_left_on_the_upper_layer_eV_per_A_per_cell": {"HSE06-D3(BJ)": -0.164}}, "eclipsed": {"sites": "AbA AbA", "energy_over_the_first_hollow_meV_per_cell": {"r²SCAN+rVV10": 62.63, "LDA": 62.01, "HSE06-D3(BJ)": 130.34}, "spacing_A": {"r²SCAN+rVV10": 4.055, "rev-vdW-DF2": 3.968, "optB86b-vdW": 3.973, "LDA": 3.991}, "potential's_step_mV": {"r²SCAN+rVV10": -1471.7, "rev-vdW-DF2": -1387.2, "optB86b-vdW": -1396.7, "LDA": -1356.2, "HSE06-D3(BJ)": -1556.4}, "upward_force_left_on_the_upper_layer_eV_per_A_per_cell": {"HSE06-D3(BJ)": -0.131}}}, "sliding_between_the_hollows": {"change_in_the_step_from_the_first_to_the_second_mV": {"r²SCAN+rVV10": 67.3, "rev-vdW-DF2": 76.2, "optB86b-vdW": 71.7, "LDA": 91.8, "HSE06-D3(BJ)": 65.0}, "half_the_change_in_polarisation_pC_per_m": {"r²SCAN+rVV10": 0.298, "rev-vdW-DF2": 0.337, "optB86b-vdW": 0.318, "LDA": 0.406, "HSE06-D3(BJ)": 0.288}, "methods_agree_on_that_change's_sign": "yes", "methods_agree_on_the_lower_hollow": "yes", "barrier_from_the_lower_hollow_meV_per_cell": {"r²SCAN+rVV10": 16.07, "LDA": 21.53}, "barrier_from_the_lower_hollow_meV_per_A2": {"r²SCAN+rVV10": 1.679, "LDA": 2.323}, "barrier_from_the_higher_hollow_meV_per_cell": {"r²SCAN+rVV10": 10.69, "LDA": 13.57}, "largest_shear_stress_out_of_the_lower_hollow_MPa": {"r²SCAN+rVV10": 419.0, "LDA": 602.0}}, "r²SCAN+rVV10_along_the_long_diagonal": {"shift_from_the_eclipsed_stacking_A": [0.0, 0.96, 1.92, 2.4, 2.88, 3.359, 3.839, 4.799], "energy_meV_per_cell": [62.63, 37.62, 0.0, 6.48, 10.59, 3.14, -5.38, 36.88], "spacing_A": [4.055, 3.822, 3.521, 3.569, 3.599, 3.542, 3.48, 3.815], "potential's_step_mV": [-1471.7, -1468.3, -1486.2, -1476.6, -1456.0, -1432.8, -1419.0, -1456.4]}, "second_code": {"method": "rev-vdW-DF2 in Quantum ESPRESSO, with PseudoDojo's norm-conserving potentials at 90 Ry, on VASP's structures", "bridge's_energy_over_the_first_hollow_meV_per_cell": {"Quantum ESPRESSO": 10.06}, "first_hollow's_step_mV": {"VASP": -1405.7, "Quantum ESPRESSO": -1369.1}}, "r²SCAN+rVV10_structure_in_the_second_hollow": {"cell_A": [[2.8795, -1.6625, 0.0], [2.8795, 1.6625, 0.0], [0.0, 0.0, 24.0]], "fractional_positions": {"Se": "0.0000 0.0000 0.2879; 0.0000 0.0000 0.4262", "W": "0.3333 0.3333 0.3570", "Te": "0.6667 0.6667 0.5712", "Mo": "0.0000 0.0000 0.6505", "S": "0.6667 0.6667 0.7121"}}, "run_times": ["rev-vdW-DF2 single point in Quantum ESPRESSO, 3 runs (6 atoms): 399 to 459 s each on 16 vCPUs (Intel Xeon)."]}